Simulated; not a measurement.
{"formula": "Fe2AlB2", "space_group": "Cmmm", "property": "surface energy and work function", "of": {"face": "(0 1 0)", "termination": "half a plane of Al, with Fe at 1.61 Å beneath it as cut"}, "method": {"name": "r²SCAN on a slab", "program": "dft", "known_error": "In our r²SCAN tests on four faces of Fe and Ni, work functions were 0.25 to 1.0 eV too low, and Fe's mean surface energy matched measurement; other magnets' are untested."}, "notes": ["The slab was started in the crystal's magnetic order, and no other was tried at the face.", "The surface stress is rough: in our test on one face of a metal, it went from 0.8 to 1.9 N/m with the mesh and the thickness.", "The moments are sizes, for each element's outermost atoms, however deep those lie. Each is within a sphere whose radius is about 0.4 of its atom's shortest bond, so a change in that bond at the face changes the value by that alone.", "The cut leaves half of one plane on each side, and a face that ends in a whole plane can have very different values.", "The cut breaks 48.3 Fe–Al (2.59 Å), 12.1 Al–Al (2.89 Å) and 12.1 Al–B (2.25 Å) bonds per nm², for the two new faces together.", "The slab is bare and stoichiometric. A learned potential (PET-OMat) chose its cut and starting positions, from which r²SCAN relaxed it. A reconstruction may have been missed, and no other thickness was tried.", "The remaining notes are on the crystal's structure and ground state.", "r²SCAN can give a metal moments that are too large, or that the real one lacks, and can choose the wrong order."], "structure": {"cell": {"a": 2.89, "b": 10.94, "c": 2.864}, "sites": [["Fe", "4i", 0, 0.1472, 0], ["Al", "2c", 0.5, 0, 0.5], ["B", "4j", 0, 0.2943, 0.5]], "relaxed_in": "r²SCAN", "starting_structure": "a measured one from the Crystallography Open Database", "slab": {"atoms": 20, "thickness_A": 10.9, "surface_cell": {"a": 2.86, "b": 5.78, "gamma": 90.0}}}, "values": {"surface_energy_J_per_m2": 2.42, "work_function_eV": 4.4, "tensile_surface_stress_averaged_over_directions_N_per_m": 3.0, "outer_atoms_move_out_from_slab_middle_A": {"Al": -0.04}, "moment_within_spheres_of_topmost_atoms_μB": {"Fe": 1.78}, "their_moment_within_spheres_in_the_crystal_μB": {"Fe": 1.56}}, "ground_state": {"method": "r²SCAN", "program": "dft", "energy_above_hull_meV_per_atom": 0, "magnetic_order": "ferromagnetic"}, "notes_on_the_results": {"notes": ["Another cut of this face gives 2.35 J/m², as the mean of its two sides."]}, "run_times": {"this_property": ["The learned potential PET-OMat, first guess at the structure, which DFT may not use (5 atoms): 12 s on 4 vCPUs (Intel Xeon).", "The learned potential PET-OMat, screening and relaxations of candidate slabs, 3 runs (at most 96 atoms): from 39 s (1 face) to 2.8 min (13 faces) on 16 vCPUs (AMD EPYC), summing to 4.5 min.", "r²SCAN relaxation in a fixed cell, 6 runs (spin-polarised, cell with vacuum): from 46 s (10 atoms, 169 k-points, 5 steps) to 8.8 min (30 atoms, 63 k-points, 6 steps) on 16 vCPUs (AMD EPYC), summing to 25 min.", "r²SCAN single point, 11 runs (spin-polarised): from 16 s (5 atoms, 4,370 k-points) to 3.9 min (20 atoms, 190 k-points, cell with vacuum) on 16 vCPUs, summing to 12 min.", "Together these used 11 vCPU-hours.", "These runs were for 6 cuts of its faces together."]}}